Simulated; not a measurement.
{"formula": "Ba3SrSn4O12", "space_group": "Pmmm", "property": "band gap under pressure", "method": {"name": "r²SCAN, from cells of slightly less and more volume with the shape and atoms relaxed, at 0 K", "program": "dft", "known_error": "In our tests of r²SCAN on nine mostly stiff crystals without moments, the gap's dE/d ln V was on average 1.0 eV from the measured one and its dE/dP 7 meV per GPa, though a soft crystal's error per GPa can be many times that."}, "notes": ["The slopes leave out spin–orbit coupling, which can change them.", "The remaining notes are on the crystal's structure and ground state.", "The gap of an oxide of Zn, Cd, In or tetravalent Sn in r²SCAN is often half the real one."], "structure": {"cell": {"a": 4.112, "b": 5.82, "c": 11.631}, "sites": [["Ba", "1a", 0, 0, 0], ["Ba", "2r", 0, 0.5, 0.2518], ["Sr", "1c", 0, 0, 0.5], ["Sn", "1f", 0.5, 0.5, 0], ["Sn", "1h", 0.5, 0.5, 0.5], ["Sn", "2s", 0.5, 0, 0.2521], ["O", "1e", 0, 0.5, 0], ["O", "1g", 0, 0.5, 0.5], ["O", "2q", 0, 0, 0.2552], ["O", "4v", 0.5, 0.2458, 0.378], ["O", "4v", 0.5, 0.2498, 0.1258]], "relaxed_in": "r²SCAN", "starting_structure": "a calculated one from the Materials Project"}, "values": {"gap_slope_with_pressure_meV_per_GPa": 81.5, "gap_slope_with_log_volume_eV": -13.1, "least_direct_gap_slope_with_log_volume_eV": null, "hydrostatic_bulk_modulus_GPa": 160}, "ground_state": {"method": "r²SCAN", "program": "dft", "energy_above_hull_meV_per_atom": 10, "band_gap_eV": 1.7, "band_gap_with_spin_orbit_eV": 1.71, "magnetic_order": "none"}, "notes_on_the_results": {"notes": ["With 2% less and more volume (steps of 0.02 in ln V), and the shape and atoms relaxed, the pressure changes by +3.36 and −3.06 GPa, which is a bulk modulus of 160 GPa. Each 1% of volume changes a by 0.34%, b by 0.33% and c by 0.33%.", "The r²SCAN gap changes by +265 meV when squeezed and by −258 meV when stretched, so dE/d ln V is −13.07 eV and dE/dP is 81.5 meV per GPa.", "The least direct gap is given no slope, since the cell folds the bands of a smaller one."]}, "run_times": {"this_property": ["r²SCAN relaxation in a fixed cell, 6 runs (20 atoms, 140 k-points): from 18 s (2 steps) to 27 s (4 steps) on 16 vCPUs (Intel Xeon), summing to 2.0 min.", "r²SCAN single point with band energies, 3 runs (20 atoms, 32 k-points, bands at 23 k-points): 35 to 36 s each on 4 vCPUs (Intel Xeon), summing to 1.8 min.", "Together these used 39 vCPU-minutes."]}}